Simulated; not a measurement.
{"formula": "K3Ag2Zr4F23", "space_group": "P2_1/c", "property": "a calculation that gave no result", "of": {"calculation": "magnetocrystalline anisotropy", "settings": {"functional": "r2SCAN", "self-consistent": false}}, "method": {"name": "magnetocrystalline anisotropy, for the crystal as relaxed in r²SCAN", "program": "dft"}, "notes": ["The remaining notes are on the crystal's structure and ground state.", "r²SCAN can choose the wrong magnetic order, or give one to a crystal that really has none."], "caution": "The crystal's structure or ground state is in some doubt; see the notes after the results.", "structure": {"cell": {"a": 7.891, "b": 11.073, "c": 10.257, "beta": 96.68}, "sites": [["K", "2a", 0, 0, 0], ["K", "4e", 0.2783, 0.0253, 0.3689], ["Ag", "4e", 0.1884, 0.1567, 0.6916], ["Zr", "4e", 0.1618, 0.6955, 0.1629], ["Zr", "4e", 0.4705, 0.6848, 0.4552], ["F", "2b", 0.5, 0, 0], ["F", "4e", 0.0108, 0.2158, 0.496], ["F", "4e", 0.0224, 0.1436, 0.2296], ["F", "4e", 0.023, 0.6398, 0.7098], ["F", "4e", 0.1266, 0.5214, 0.0956], ["F", "4e", 0.2609, 0.6461, 0.5611], ["F", "4e", 0.3057, 0.5823, 0.3094], ["F", "4e", 0.3157, 0.7068, 0.8145], ["F", "4e", 0.3546, 0.1386, 0.1601], ["F", "4e", 0.355, 0.1919, 0.8845], ["F", "4e", 0.3906, 0.151, 0.5826], ["F", "4e", 0.3827, 0.6585, 0.0668]], "relaxed_in": "r²SCAN", "starting_structure": "a measured one from the Crystallography Open Database"}, "ground_state": {"method": "r²SCAN", "program": "dft", "energy_above_hull_meV_per_atom": 2, "magnetic_order": "ferromagnetic", "kind_of_order_is_decided_in_this_method": false}, "notes_on_the_results": {"notes": ["The anisotropy is not settled, since second variation couldn't be solved, and self-consistent runs alone aren't made for an order of so low a symmetry. The finest k-mesh has 12 points, with a smearing of 0.05 eV.", "The remaining notes are on the crystal's structure and ground state.", "The magnetic order is undecided, since the lowest states are too close to rank with confidence.", "The gap depends on the order: in r²SCAN and on the same k-points, another state, with opposed spins and no net moment, has a gap that is 0.07 eV wider.", "Without a U, the gap in r²SCAN of a compound with moments on an open d shell can be several times too narrow."]}, "run_times": {"this_calculation": ["r²SCAN single point with force-theorem magnetic anisotropy, stopped by an error (64 atoms, 12 k-points, spin-polarised): 4.5 min on 16 vCPUs (Intel Xeon).", "r²SCAN single point (64 atoms, 12 k-points, spin-polarised): 1.8 min on 16 vCPUs (Intel Xeon).", "pymatgen, Ewald sums of magnetic dipoles: 1 s on 4 vCPUs (AMD EPYC).", "Together these used 1.7 vCPU-hours."]}}